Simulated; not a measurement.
{"formula": "MgRuAl11", "space_group": "C2/m", "property": "Bader charges", "method": {"name": "r²SCAN, with Bader's analysis of the density", "program": "our DFT code", "known_error": "In our tests on over 100 crystals, our DFT code's and VASP's mean charges of an element differed by 0.01 e in the median, and by about 0.3 e at most, in perchlorates, where our DFT code's match a calculation with all the electrons."}, "notes": ["Sites are numbered by element in the order of the structure's list, and are given only where an element's atoms differ by 0.05 e or more.", "A Bader charge is not an oxidation state: in a salt it's usually smaller, and in an alloy it also counts how the atoms share the space.", "Our own script averages the atoms' charges, and gives any maximum of the density on a bond between two like atoms of a non-metal or metalloid to those atoms.", "Electrons between the atoms, as in an electride, count as an atom's unless the density has a maximum there."], "values": {"mean_charges_e": {"Mg": 1.57, "Ru": -4.84, "Al": 0.3}, "charges_of_unlike_sites_e": {"Al1": 0.88, "Al2": -0.25, "Al3": 0.32, "Al4": 0.4}, "mean_basin_volumes_Å3": {"Mg": 7.2, "Ru": 37.2, "Al": 15.4}}, "structure": {"cell": {"a": 5.196, "b": 12.853, "c": 6.833, "beta": 110.5}, "sites": [["Mg", "2a", 0, 0, 0], ["Ru", "2d", 0, 0.5, 0.5], ["Al", "2c", 0, 0, 0.5], ["Al", "4e", 0.25, 0.25, 0], ["Al", "8j", 0.1012, 0.3943, 0.2165], ["Al", "8j", 0.1834, 0.1718, 0.3581]], "relaxed_in": "r²SCAN", "starting_structure": "a calculated one from the Alexandria database"}, "ground_state": {"method": "r²SCAN", "program": "our DFT code", "energy_above_hull_meV_per_atom": 80, "magnetic_order": "none"}, "run_times": {"this_property": ["Our DFT code, r²SCAN single point with Bader charges (13 atoms, 450 k-points): 35 s on 16 vCPUs (AMD EPYC)."]}}